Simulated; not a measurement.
{"formula": "Ti3VO8", "space_group": "C222", "property": "orbital make-up of the electronic states", "method": {"name": "r²SCAN+U (U = 1.4 eV on Ti and 1 eV on V), with Löwdin's projections of the states", "program": "our DFT code", "known_error": "In our tests on eleven compounds of Cr to Ni, VASP's U, which acts on other orbitals than our DFT code's, gave the d states 1 to 9 points more of the valence edge, in one made the lowest empty state another band's, and moved the d states' centre up by up to 0.4 eV and the anion's p down by up to 0.6 in the five where those were compared, while another choice of orbitals often changes a share by 10 to 60% of itself."}, "notes": ["Our DFT code projects the states on free atoms' orbitals, made orthogonal by Löwdin's method, and our own script averages over energy, so counts and shares are approximate.", "A shell's centre is the mean energy of the middle 80% of its filled states, over all its element's atoms, and its marks are the means around their 10% and 90% points. Its count includes its share of the bonds, so a formally empty shell has one too.", "What a shell has below the lowest energy that is counted, as in the 2s bands of N, O and F, is left out, so its count can be short.", "Energies are from the valence-band top, and states are counted down to −12 eV. A shell may have gaps between its marks, so its centre is a mean and needn't be a level. Weight in a distant band can pull a mark far out, and the centre too.", "The U lowers the filled states of the shell that it acts on and raises the empty ones, so these figures depend on its size.", "The shares of the highest filled and the lowest empty state are means over any states that are degenerate with them. Those within 0.3 eV can differ, since a flatter band nearby can outweigh that state.", "The rest of the states lies in shells that aren't named, such as most elements' outer s, or in no orbital, as between the atoms. Most metals' empty p shells aren't projected on, so their neighbours' counts and shares take in part of that weight.", "The remaining notes are on the crystal's structure and ground state.", "r²SCAN+U can choose the wrong magnetic order, or give one to a crystal that really has none.", "A U can give moments to a compound with one d electron that really has none, as it does the metal SrVO₃, and VO₂, whose ions really pair."], "caution": "The crystal's structure or ground state is in some doubt; see the notes after the results.", "values": {"filled_shells": {"Ti 3d": {"electrons_per_atom": 1.9, "centre_eV": -4.6, "lower_mark_eV": -5.8, "upper_mark_eV": -2.6}, "V 3d": {"electrons_per_atom": 2.9, "centre_eV": -3.71, "lower_mark_eV": -5.8, "upper_mark_eV": -0.1}, "O 2p": {"electrons_per_atom": 4.9, "centre_eV": -3.79, "lower_mark_eV": -5.6, "upper_mark_eV": -2.0}}, "shares_within_0.3_eV_of_the_valence_band_top_percent": {"V 3d": 65, "O 2p": 25, "Ti 3d": 8, "the rest": 2}, "shares_within_0.3_eV_of_the_conduction_band_bottom_percent": {"V 3d": 66, "Ti 3d": 18, "O 2p": 15, "the rest": 1}, "shares_of_the_highest_filled_state_percent": {"V 3d": 59, "O 2p": 28, "Ti 3d": 12, "the rest": 1}, "shares_of_the_lowest_empty_state_percent": {"V 3d": 75, "Ti 3d": 16, "O 2p": 8, "the rest": 1}, "other_spins_edge_below_the_valence_band_top_eV": 1.34, "other_spins_edge_above_the_conduction_band_bottom_eV": 0.09, "top_and_bottom_have_opposite_spins": false}, "structure": {"cell": {"a": 5.329, "b": 9.01, "c": 5.727}, "sites": [["Ti", "2a", 0, 0, 0], ["Ti", "4k", 0.25, 0.25, 0.7541], ["V", "2d", 0, 0, 0.5], ["O", "4g", 0, 0.2217, 0], ["O", "4h", 0, 0.2113, 0.5], ["O", "8l", 0.2388, 0.0347, 0.7508]], "relaxed_in": "r²SCAN+U (U = 1.4 eV on Ti and 1 eV on V)", "starting_structure": "a calculated one from the Alexandria database"}, "ground_state": {"method": "r²SCAN+U", "program": "our DFT code", "energy_above_hull_meV_per_atom": 107, "magnetic_order": "ferromagnetic", "kind_of_order_is_decided_in_this_method": false}, "notes_on_the_results": {"notes": ["The remaining notes are on the crystal's structure and ground state.", "The magnetic order is undecided, since the lowest states are too close to rank with confidence.", "The gap depends on the order: in r²SCAN+U and on the same k-points, another state, with opposed spins and no net moment, has a gap that is 0.09 eV wider.", "The electrons with a U may settle in several states, and this is the lowest that a search found in this cell."]}, "run_times": {"this_property": ["Our DFT code, r²SCAN+U single point with density of states (12 atoms, 180 k-points, 1,440-point k-mesh for the density of states, spin-polarised): 39 s on 16 vCPUs (AMD EPYC)."]}}